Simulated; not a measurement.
{"formula": "BaSrMgSbAs", "space_group": "Cmc2_1", "property": "lattice thermal conductivity", "of": {"temperature_K": 600}, "method": {"name": "the phonons' Boltzmann equation with three-phonon, four-phonon and isotope scattering, and wave-like tunnelling between branches, on forces from r²SCAN+rVV10", "program": "The DFT code, phono3py 4.13 and FourPhonon 1.3, with our own scripts for the force constants", "known_error": "In our test of r²SCAN near 300 K on 44 crystals that are bonded in three dimensions, it lay typically 13% above single crystals' measured values and 50% above polycrystals', and one in ten was off by a factor of 2."}, "notes": ["Ba and Sr are ordered here on sites with like surroundings, over which a real sample may mix them at random. The conductivity is the ordered model's. Scattering by disorder is left out, so the disordered alloy's may be several times lower, above all where it mixes unlike masses.", "The conductivity is a mean over directions, for the perfect lattice as it is at 0 K, whether or not that survives to this temperature.", "The force constants were fitted to the forces in 142 randomly displaced supercells, with Born charges found by perturbation theory with r²SCAN.", "The strongest bonds set the cubic forces' share, which says little of a loosely held atom.", "The carriers' medians are weighted by the heat that each mode carries, and that of the free path needn't be the product of the other two. These medians follow whichever modes still carry the heat, so more scattering can raise them.", "Branches are counted from the lowest at each wavevector.", "The phonons' mesh has 1,050 wavevectors, and a listed mode's share of the heat is that of all its equivalent wavevectors together. The modes nearest Γ also stand for the longer waves that the mesh misses, so their shares, and those of the lowest frequencies, depend on the mesh.", "Tunnelling between branches is in the conductivity, and is left out of the shares of the heat and of the medians.", "Wavevectors q are in the reciprocal axes of the conventional cell. After ≡ comes the shortest equivalent one.", "The values leave out spin–orbit coupling.", "The remaining notes are on the crystal's structure and ground state.", "Without spin–orbit coupling, a narrow gap in r²SCAN+rVV10 of a compound of Sb, Te, Hg or Tl can be too wide as well as too narrow."], "values": {"conductivity_W_per_m_K": 1.1, "conductivity_by_axis_W_per_m_K": {"a": 1.4, "b": 0.73, "c": 1.1}, "isotopically_pure_conductivity_W_per_m_K": 1.1, "conductivity_in_100_nm_grains_W_per_m_K": 0.87, "conductivity_by_axis_within_one_100_nm_grain_W_per_m_K": {"a": 1.1, "b": 0.56, "c": 0.92}, "frequency_below_which_heat_is_carried_in_100_nm_grains_cm-1": {"50%": 46, "90%": 101}, "percent_of_heat_by_the_lowest_three_branches_in_100_nm_grains": 61, "lattice_thermal_diffusivity_mm2_per_s": 0.86, "isochoric_heat_capacity_MJ_per_m3_K": 1.24, "heat_carriers": {"median_free_path_nm": 11, "median_speed_km_per_s": 1.8, "median_lifetime_ps": 5.8, "percent_of_heat_capacity_that_carries_half_the_heat": 1.6}, "frequency_below_which_heat_is_carried_cm-1": {"50%": 38, "90%": 93}, "percent_of_heat_by_frequency_cm-1": {"0 to 20": 21, "20 to 40": 31, "40 to 60": 18, "60 to 80": 13, "80 to 100": 8, "100 to 120": 4, "over 120": 4}, "percent_of_heat_by_branch": {"1": 21, "2": 22, "3": 25, "4": 7, "5": 3, "6": 3, "7 to 30": 19}, "modes_that_carry_the_most_heat": [{"branch": 3, "at": "q = (0, 1/5, 0)", "equivalent_wavevectors": 2, "frequency_cm-1": 14, "speed_km_per_s": 3.4, "lifetime_ps": 69, "percent_of_heat": 2.8}, {"branch": 3, "at": "q = (1/15, 0, 0)", "equivalent_wavevectors": 2, "frequency_cm-1": 19, "speed_km_per_s": 3.8, "lifetime_ps": 37, "percent_of_heat": 2.6}, {"branch": 3, "at": "q = (0, 1/5, 1/7)", "equivalent_wavevectors": 4, "frequency_cm-1": 25, "speed_km_per_s": 3.5, "lifetime_ps": 22, "percent_of_heat": 2.4}, {"branch": 3, "at": "q = (0, 0, 1/7)", "equivalent_wavevectors": 2, "frequency_cm-1": 21, "speed_km_per_s": 3.6, "lifetime_ps": 27, "percent_of_heat": 2.0}, {"branch": 3, "at": "q = (1/15, 1/5, 1/7)", "equivalent_wavevectors": 8, "frequency_cm-1": 33, "speed_km_per_s": 3.9, "lifetime_ps": 8.3, "percent_of_heat": 1.9}, {"branch": 1, "at": "q = (1/15, 1/5, 0)", "equivalent_wavevectors": 4, "frequency_cm-1": 13, "speed_km_per_s": 2.1, "lifetime_ps": 53, "percent_of_heat": 1.8}, {"branch": 3, "at": "q = (1/15, 0, 1/7)", "equivalent_wavevectors": 4, "frequency_cm-1": 31, "speed_km_per_s": 4.1, "lifetime_ps": 11, "percent_of_heat": 1.6}, {"branch": 2, "at": "q = (1/15, 1/5, 1/7)", "equivalent_wavevectors": 8, "frequency_cm-1": 18, "speed_km_per_s": 2.1, "lifetime_ps": 22, "percent_of_heat": 1.4}], "heat_capacity_weighted_anharmonic_linewidth_percent_of_frequency": 3.2, "cubic_forces_at_classical_thermal_displacements_percent_of_harmonic": 26, "four_phonon_percent_of_heat_carrying_phonons_scattering": 10, "tunnelling_percent_of_conductivity": 12}, "structure": {"cell": {"a": 4.587, "b": 16.967, "c": 8.522}, "sites": [["Ba", "4a", 0, 0.0499, 0], ["Sr", "4a", 0, 0.2108, 0.3582], ["Mg", "4a", 0, 0.4008, 0.1473], ["Sb", "4a", 0, 0.4358, 0.8065], ["As", "4a", 0, 0.1755, 0.7173]], "relaxed_in": "r²SCAN+rVV10", "starting_structure": "a calculated one from the Open Quantum Materials Database"}, "ground_state": {"method": "r²SCAN+rVV10", "program": "dft", "energy_above_hull_meV_per_atom": 50, "magnetic_order": "none"}, "notes_on_the_results": {"notes": ["The conductivity would be 11% higher without four-phonon scattering, and 1% lower in the relaxation-time approximation.", "Our own correction for the longest sound waves, which phono3py's mesh samples poorly, gives 9% of the conductivity.", "The grains' walls are taken to scatter every phonon. The conductivity in grains includes 0.12 W/(m K) of tunnelling, which was calculated again with the walls' scattering added to the modes' widths. The values by axis within one grain include tunnelling.", "Tunnelling isn't calculated again for the mean values without four-phonon scattering and with one isotope of each element, but is held at 0.12 W/(m K).", "By the fitted force constants, the lowest optical mode at Γ is 45 cm⁻¹, moving the atoms mostly along b, with 40% of its kinetic energy on Ba, 33% on Sb, 13% on Sr and 13% on As; and the lowest mode of the waves that double the cell, at the zone-boundary point q = (1, 0, 0) ≡ (0, 1, 0), is 29 cm⁻¹, moving the atoms mostly along c, with 41% of its kinetic energy on Ba and 39% on Sb. Under 40 cm⁻¹ the fit can be off by tens of cm⁻¹, and can hide a weak instability. A mode can be low because its atoms are heavy, so these shares needn't show which atom is held most loosely.", "A separate calculation of its harmonic spectrum, by frozen waves, found no imaginary mode at its own wavevectors."]}, "run_times": {"this_property": ["Drawing of randomly displaced supercells: 1 s on 4 vCPUs (AMD EPYC).", "r²SCAN+rVV10 single point, 146 runs: from 6 s (40 atoms, 4 k-points) to 28 s (50 atoms, 9 k-points) on 16 vCPUs, summing to 32 min.", "r²SCAN DFPT permittivity and Born charges with their ground state (10 atoms, 80 k-points, further k-points of its own for the field's response): 59 s on 16 vCPUs (AMD EPYC).", "phono3py and FourPhonon, phonon Boltzmann transport with three-phonon scattering and randomly sampled four-phonon processes, after a fit of force constants to given forces (10 atoms, 1,050 three-phonon q-points): 12 min on 16 vCPUs (AMD EPYC).", "Together these used 12 vCPU-hours."]}}